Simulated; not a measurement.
{"formula": "LaCuF5", "space_group": "C2/c", "property": "altermagnetism and spin splitting", "method": {"name": "r²SCAN+U (U = 3 eV on Cu)", "program": "dft", "known_error": "Its classing of a given order agreed with a second analysis for all 137 antiferromagnets in our tests, and r²SCAN overstated the largest splitting by 40% in the one metal that we set against photoemission (Yang et al., arXiv:2405.12575)."}, "notes": ["These values belong to the calculated collinear order, which may well not be the real one, and another order would have others.", "The remaining notes are on the crystal's structure and ground state.", "In our tests on five chlorides and bromides, the gap in r²SCAN with a U was up to 1.5 eV too narrow. We have tested no fluoride, whose gap may be several eV too narrow.", "r²SCAN+U can choose the wrong magnetic order, or give one to a crystal that really has none."], "caution": "Some of these results are doubtful; see the notes after them.", "values": {"is_altermagnet": true, "largest_spin_moment_within_a_sphere_μB": 0.81, "wave_type": "d", "mean_splitting_in_the_top_1_eV_of_filled_states_eV": 0.016, "mean_splitting_in_the_bottom_1_eV_of_empty_states_eV": 0.006, "largest_splitting_in_those_filled_states_eV": 0.075, "is_clearly_below_other_sorts_of_order": false, "best_other_order_less_best_altermagnet_meV_per_magnetic_atom": 0.0}, "structure": {"cell": {"a": 9.185, "b": 6.924, "c": 7.85, "beta": 115.01}, "sites": [["La", "4e", 0, 0.4411, 0.25], ["Cu", "4a", 0, 0, 0], ["F", "4e", 0, 0.0927, 0.25], ["F", "8f", 0.0156, 0.311, 0.9692], ["F", "8f", 0.2231, 0.0278, 0.6159]], "relaxed_in": "r²SCAN+U (U = 3 eV on Cu)", "starting_structure": "a calculated one from the Alexandria database"}, "ground_state": {"method": "r²SCAN+U", "program": "dft", "energy_above_hull_meV_per_atom": 101, "magnetic_order": "antiferromagnetic"}, "notes_on_the_results": {"notes": ["In the calculated order, spins are opposed in all of the Cu–Cu pairs at 3.92 Å. The real crystal's pattern can be another.", "It is an altermagnet, of d-wave type. No translation or inversion takes one spin's atoms to the other's, but a twofold rotation does. So the two spins' bands are split, with a sign that changes across two surfaces through Γ. Of the orders that were searched, the best that isn't an altermagnet lies within 0.5 meV per Cu of it, which is too close to rank. That compares the best order of each sort on the structure and k-points of the search's rougher runs, and so leaves out what each gains by relaxing. The two oppose about the same shares of the near pairs of spins, so a list of orders by those shares may show them as one. An order that alternates from cell to cell is no altermagnet. For each of the 5 distinct ways to double the cell, the one that is most like this order was also run, with no atom moved from this order's own relaxed structure. The lowest of those, which alternates across the (100) planes, lies within 0.5 meV per Cu of it, which is too close to rank. The energy that is given for the best other order counts the lowest of the doubled cells too.", "The splittings leave out spin–orbit coupling, and are between each band and the same band of the other spin at its k-point. A mean splitting is over a mesh of 1,009 k-points that is skewed to keep off the planes where symmetry allows no splitting. The largest splitting found in the top 1 eV of the filled states is 0.075 eV, between −0.85 and −0.77 eV from the valence top, at a point near k = (0.52, 0.33, 0.22). Bands are paired in order of energy, which understates a splitting where they cross. Here k is in the reciprocal axes of the conventional cell."]}, "run_times": {"this_property": ["r²SCAN+U single point with band energies, 2 runs (14 atoms, 192 k-points, bands at 252 k-points, spin-polarised): 35 to 39 s each on 16 vCPUs (AMD EPYC).", "r²SCAN+U single point, 6 runs (spin-polarised): from 15 s (14 atoms, 120 k-points) to 40 s (28 atoms, 60 k-points) on 16 vCPUs (AMD EPYC), summing to 2.3 min.", "Together these used 57 vCPU-minutes."]}}